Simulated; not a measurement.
{"formula": "CuAu3Zn2", "space_group": "Cmmm", "property": "optical response and colour of a metal", "method": {"name": "r²SCAN", "program": "dft", "known_error": "In our tests on 21 metals, its reflectance near 633 nm missed the measured one by 4 percentage points in the median, but by 19 to 28 in copper, TiN and AuAl₂, and in an earlier test by 38 in VN."}, "notes": ["The spectrum is that of independent particles, without local fields or spin–orbit coupling. The free electrons' damping isn't calculated, but taken as 0.1 eV. The transitions between bands are smeared by 0.1 eV, and their lifetimes, which would smooth peaks and dips, are left out.", "A reflectance is a flat surface's at normal incidence, and the colour is that of its mirror reflection in daylight. They and ε are means over polarisations. The film is free-standing and has that mean ε, and the sunlight is AM1.5G. The sphere is far smaller than the wavelength, and a value for a range is a mean over photon energy. The dip is the lowest clear local minimum from 390 to 750 nm, and its place is only rough.", "r²SCAN puts the filled d bands of Au too high, so any transitions from them begin too low, in a true metal by some tenths of an eV.", "The lowest plasmon is taken as the first energy at which ε₁ rises through zero with an ε₂ under 2, or under 5 if that zero is sharp."], "structure": {"cell": {"a": 4.425, "b": 13.269, "c": 6.216}, "sites": [["Cu", "4i", 0, 0.1674, 0], ["Au", "4k", 0, 0, 0.2474], ["Au", "8n", 0, 0.3324, 0.2477], ["Zn", "2b", 0.5, 0, 0], ["Zn", "2c", 0.5, 0, 0.5], ["Zn", "4j", 0, 0.1659, 0.5]], "relaxed_in": "r²SCAN", "starting_structure": "a calculated one from the Alexandria database"}, "values": {"unscreened_plasma_energy_of_free_electrons_eV": 8.79, "least_unscreened_plasma_energy_over_polarisations_eV": 8.65, "polarisation_of_plasmon_and_onset": "none, as they are those of the mean ε", "lowest_plasmon_eV": null, "interband_onset_eV": null, "reflectance_percent": {"450 nm": 51, "550 nm": 71, "633 nm": 90, "650 nm": 92}, "permittivity_at_633_nm": {"ε1": -15, "ε2": 3.3}, "dip_in_reflectance": {"wavelength_nm": 460, "reflectance_percent": 50}, "interband_ε2": {"0.5 eV": 45, "0.75 eV": 26, "1 eV": 8.7, "1.25 eV": 4.4, "1.5 eV": 2.7, "2 eV": 2.4, "3 eV": 9.9, "5 eV": 4.8}, "plasmonic_quality_−ε1/ε2_at_633_nm": 4.6, "colour_CIELAB": {"L*": 88, "a*": 9, "b*": 19, "C*": 21}, "sunlight_absorbed_by_an_opaque_piece_percent": 17, "daylight_through_a_10_nm_film_percent": 50, "width_of_hyperbolic_range_eV": 0.0, "absorption_of_a_small_sphere_in_water_um2_per_um3": {"400 to 700 nm": 25, "700 to 1350 nm": 0.68}, "mean_interband_ε2_from_800_to_2500_nm": 15}, "ground_state": {"method": "r²SCAN", "program": "dft", "energy_above_hull_meV_per_atom": 6, "magnetic_order": "none"}, "notes_on_the_results": {"notes": ["The free electrons' plasma energy is 8.79 eV (8.8 along a, 8.7 along b and 8.9 along c). The mean ε₁ first rises through zero at 6.92 eV, but with an ε₂ of 3.5 that is too damped to count as a plasmon. With such a loss a zero counts only if its width is under a fifth of its energy, and this one's width is more than that energy. The mean ε has no plasmon up to 22 eV.", "Up to 8 eV, the mean ε₂ of the transitions between bands has a local peak of 9.9 at 3.0 eV. It is already over 1 at 0.3 eV, the lowest energy that is looked at, so no onset is given.", "Between 0.5 and 5 eV, a small sphere of it in water absorbs with its most prominent peak at 2.40 eV, where its cross-section for each volume is 39 μm² per μm³ and ε is −5.2 + 5.6i for the polarisation that absorbs most. By 5 eV that cross-section has risen further, to 86. The sphere's plasmon needs ε₁ near −3.5 and a small ε₂.", "From 6.88 eV to 6.98 eV, ε₁ is negative for one polarisation and positive for another. But to count as hyperbolic it has to be larger in size than ε₂ in both, and no such range is 0.05 eV wide. Within that stretch it comes nearest at 6.92 eV, where ε is −0.01 + 3.5i along a, −0.03 + 3.4i along b and 0.04 + 3.4i along c."]}, "run_times": {"this_property": ["r²SCAN single point with independent-particle optics (12 atoms, 320 k-points, 80-point k-mesh for the optics, 159 bands, k·p interpolation between the k-points): 2.3 min on 4 vCPUs (AMD EPYC)."]}}